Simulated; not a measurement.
{"formula": "TeS2", "space_group": "R-3m", "property": "effective masses", "method": {"name": "r²SCAN+rVV10 without spin–orbit coupling or phonons, as the bare bands' conductivity masses, averaged over each edge's carriers at 300 K", "program": "The DFT code and BoltzTraP2 26.3.1", "known_error": "In our tests against HSE06 with spin–orbit coupling, r²SCAN's mean masses were 8% off for the electrons of 12 semiconductors and 13% off for the holes of nine, which were mostly too light."}, "notes": ["A carrier's mass is the harmonic mean over directions.", "The distance to the next band is the least at one k-point, among the states within 0.1 eV of the edge.", "Spin–orbit coupling on its heavy atoms can change the masses markedly.", "Coordinates of k are in the reciprocal axes of the conventional cell."], "caution": "The crystal's structure or ground state is in some doubt; see the notes after the results.", "values": {"electron_mass_mₑ": 0.2, "electron_masses_by_direction_mₑ": {"in the ab plane": 0.15, "along c": 0.65}, "electron_density_of_states_mass_mₑ": 0.22, "effective_density_of_conduction_states_at_300_K_per_cm3": 2.6e+18, "conduction_bottom_at": "zone-boundary point k = (0, 0, 1.5)", "distance_to_the_next_conduction_band_eV": 0.97, "hole_mass_mₑ": 0.65, "hole_masses_by_direction_mₑ": {"in the ab plane": 0.55, "along c": 0.99}, "hole_density_of_states_mass_mₑ": 4.1, "effective_density_of_valence_states_at_300_K_per_cm3": 2.1e+20, "valence_top_at": "near k = (0.21, 0.21, 0)", "distance_to_the_next_valence_band_eV": 1.05}, "structure": {"cell": {"a": 3.794, "c": 18.003}, "sites": [["Te", "3a", 0, 0, 0], ["S", "6c", 0, 0, 0.2475]], "relaxed_in": "r²SCAN+rVV10", "starting_structure": "a calculated one from the Open Quantum Materials Database"}, "ground_state": {"method": "r²SCAN+rVV10", "program": "dft", "energy_above_hull_meV_per_atom": 89, "magnetic_order": "none"}, "notes_on_the_results": {"notes": ["The remaining notes are on the crystal's structure and ground state.", "Another structure of this formula, one built by analogy with a form of TeSe₂, in space group C2, whose strongest bonds, judged by their lengths, form chains, lies 37 meV per atom below the crystal.", "In r²SCAN+rVV10, a gap as narrow as this crystal's is often half the real one, or less."]}, "run_times": {"this_property": ["r²SCAN+rVV10 single point with band energies, 6 runs (3 atoms, 320 k-points): from 6 s (bands at 1 k-point) to 12 s (bands at 320 k-points) on 4 vCPUs (AMD EPYC), summing to 55 s.", "BoltzTraP2, band interpolation and Boltzmann transport (3 atoms, 2 bands, 613 irreducible k-points): 7 s on 4 vCPUs (AMD EPYC).", "Together these used 4.1 vCPU-minutes."]}}